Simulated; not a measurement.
{"formula": "Bi2O3", "space_group": "Pccn", "property": "dielectric response", "method": {"name": "r²SCAN perturbation theory, at 0 K", "program": "dft", "known_error": "In our tests of r²SCAN on salts of Pb or Bi, without spin–orbit coupling, the static permittivity was typically 17% from the measured one and up to 68% (12 crystals), and no electronic permittivity under 10 was compared with a measurement."}, "notes": ["The indices and the reflectance, at normal incidence, hold well below the gap and above the vibrations, and the polarisability is by Clausius and Mossotti's relation. A single permittivity is a mean over directions, and the single index and the reflectance follow from the mean electronic permittivity. The principal indices are listed lowest first, and the birefringence is their spread.", "Tensors have x along a and y in the plane of a and b, and a Born tensor is that of the atom at its site's listed position, with a row for each direction of the field. An element's sites are numbered in the structure's order.", "The listed frequencies are harmonic, at Γ and transverse, with each degenerate set given once. Stability away from Γ wasn't calculated."], "values": {"static_permittivity": 31.1, "electronic_permittivity": 5.13, "ionic_permittivity": 26.0, "refractive_index": 2.27, "principal_refractive_indices": [2.149, 2.29, 2.353], "birefringence": 0.203, "reflectance_below_the_gap": 0.15, "electronic_polarisability_Å3_per_formula_unit": 12.6, "static_permittivity_tensor": [[14.9, 0, 0], [0, 63.2, 0], [0, 0, 15.3]], "electronic_permittivity_tensor": [[4.62, 0, 0], [0, 5.54, 0], [0, 0, 5.24]], "born_charges_e": [{"site": "Bi", "mean": 3.85, "tensor": [[2.98, 0.98, 0.09], [1.11, 4.59, 0.04], [0.61, 0.04, 3.98]]}, {"site": "O1", "mean": -2.71, "tensor": [[-1.69, 0.65, 0], [0.97, -3.77, 0], [0, 0, -2.65]]}, {"site": "O2", "mean": -2.5, "tensor": [[-2.14, -0.96, 0.56], [-0.81, -2.71, -0.32], [1.2, -0.06, -2.65]]}], "infrared_active_frequencies_cm-1": [38, 45, 94, 95, 101, 146, 160, 160, 224, 239, 270, 304, 326, 370, 454, 465, 510, 560, 562, 600], "permittivity_that_each_adds": [6.83, 2.42, 8.93, 0.03, 0.13, 0.84, 0.09, 0.95, 0.31, 0.0, 0.03, 1.5, 2.38, 0.42, 0.55, 0.1, 0.4, 0.04, 0.04, 0.01], "other_optical_frequencies_cm-1": [32, 46, 56, 68, 69, 84, 86, 93, 98, 102, 102, 126, 148, 150, 154, 160, 183, 195, 223, 231, 248, 267, 280, 404, 427, 433, 450, 453, 466, 481, 516, 535, 540, 542, 601, 603, 611], "highest_polar_longitudinal_frequency_cm-1": 606}, "measured": ["Measured on Bi2O3 (α (bismite), P21/c): refractive index 2.42 (at 589 nm).", "Measured on Bi2O3 (P21/c): refractive index 2.48 (at 580 nm).", "Measured on Bi2O3 (P21/c): static permittivity 18.2 (298 K, at 2 MHz)."], "structure": {"cell": {"a": 5.118, "b": 12.688, "c": 5.601}, "sites": [["Bi", "8e", 0.0418, 0.1261, 0.1823], ["O", "4c", 0.25, 0.25, 0.4902], ["O", "8e", 0.1255, 0.0575, 0.8342]], "relaxed_in": "r²SCAN", "starting_structure": "a measured one from the Crystallography Open Database"}, "ground_state": {"method": "r²SCAN", "program": "dft", "energy_above_hull_meV_per_atom": 0, "magnetic_order": "none"}, "notes_on_the_results": {"notes": ["Of the 26.0 that the ions add to the mean permittivity, 8.93 comes from the vibration at 94 cm⁻¹ (kinetic energy 60% Bi and 40% O), 6.83 from that at 38 cm⁻¹ (92% Bi) and 2.42 from that at 45 cm⁻¹ (97% Bi). The polar vibrations' mean frequency, weighted by what each adds and taken over inverse squares, is 60 cm⁻¹.", "The lowest optical vibration's kinetic energy is 84% Bi and 16% O, and the highest one's 97% O.", "The structure's symmetry forbids piezoelectricity.", "The remaining notes are on the crystal's structure and ground state.", "Without spin–orbit coupling, a wide gap in r²SCAN of an oxide of Bi is typically within about 10% of the measured edge of absorption."]}, "run_times": {"this_property": ["r²SCAN DFPT Γ-point phonons, permittivity and Born charges with their ground state (20 atoms, 48 k-points, 192-point k-mesh for the field's response in a reduced basis): 14 min on 16 vCPUs (AMD EPYC)."]}}